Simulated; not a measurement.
{"formula": "AlO(OH)", "space_group": "Pnma", "property": "relaxed structure and ground state", "method": {"name": "B3LYP", "program": "dft", "in_general": "The crystal is relaxed with density functional theory in a plane-wave PAW code, using B3LYP, a hybrid functional that was fitted to molecules, with a fifth of exact exchange, with spin. DFT starts from a learned potential's guess (PET-MAD or PET-OMat) where that lies near the starting structure, and from the starting structure too where the guess goes far. A few collinear magnetic orders are tried wherever a moment survives, and the relaxation keeps the starting symmetry unless such an order lowers it. All this is at 0 K, for perfectly ordered crystals, without zero-point energy, spin–orbit coupling, a Hubbard U or long-range dispersion forces. Here r²SCAN relaxes each crystal first and searches its magnetic orders. B3LYP then relaxes it again on a coarser k-mesh, and its energy is corrected to the usual mesh by the change that r²SCAN shows between the two. In HSE06, where we tested it, that leaves an error of about 2 meV per atom in an insulator, and up to 20 in a metal. Where both functionals give a crystal no moments and a gap of over 0.15 eV, and r²SCAN shows that the coarser mesh displaces its structure, that is corrected in the same way."}, "values": {"volume_Å3_per_atom": 7.55, "density_g_per_cm3": 3.3, "formation_energy_eV_per_atom": -2.511, "band_gap_eV": 7.74, "least_direct_gap_eV": 7.74, "magnetic_order": "none"}, "structure": {"cell": {"a": 9.478, "b": 2.861, "c": 4.454}, "sites": [["Al", "4c", 0.1459, 0.25, 0.0459], ["O", "4c", 0.3005, 0.25, 0.7856], ["O", "4c", 0.4462, 0.25, 0.3066], ["H", "4c", 0.4142, 0.25, 0.0966]], "relaxed_in": "B3LYP", "starting_structure": "a measured one from the Crystallography Open Database", "before_relaxation": {"space_group": "Pnma", "cell": {"a": 9.425, "b": 2.845, "c": 4.401}, "sites": [["Al", "4c", 0.1446, 0.25, 0.0448], ["O", "4c", 0.3012, 0.25, 0.7877], ["O", "4c", 0.4465, 0.25, 0.303], ["H", "4c", 0.4124, 0.25, 0.0905]]}}, "measured": ["Measured at an unlisted temperature: a = 9.425 Å, b = 2.845 Å and c = 4.401 Å (Hill, Physics and Chemistry of Minerals, 1979; COD 9005758). The relaxed volume is 2.4% larger. In the measured cell, the relaxed fractional coordinates put every atom within 0.04 Å of its measured place."], "notes_on_the_results": {"notes": ["Relaxed AlO(OH): space group Pnma, 16 atoms in the primitive cell, 7.55 Å³ per atom, 3.30 g/cm³", "Neighbours: Al has 6 O at 1.86 to 2.00 Å [AlO₆ octahedron, angles 76 to 101°]. O1 has 1 H at 1.76 Å on another atom and 3 Al (2 at 1.86 and 1 at 1.87 Å). O2 has 1 H at 0.98 Å and 3 Al (2 at 1.99 and 1 at 2.00 Å). H has 1 O at 0.98 Å, and faces 1 O at 1.76 Å (O–H···O 160°). The shortest Al–Al distance is 2.86 Å.", "Formation energy: −2.511 eV per atom, from fcc Al (space group Fm-3m), O₂ molecules and H₂ molecules.", "Magnetism: no moments.", "r²SCAN had relaxed the crystal to 7.36 Å³ per atom.", "Band gap (B3LYP): 7.74 eV, direct, at Γ. On this structure r²SCAN's gap is 6.25 eV, and direct."]}, "run_times": {"this_calculation": ["r²SCAN single point, 4 runs (16 atoms): from 3 s (24 k-points) to 12 s (324 k-points) on 4 vCPUs (AMD EPYC), summing to 31 s.", "r²SCAN relaxation (16 atoms, 80 k-points, 6 steps): 8 s on 4 vCPUs (AMD EPYC).", "B3LYP relaxation (16 atoms, 24 k-points, 7 steps): 18 s on 16 vCPUs (AMD EPYC).", "r²SCAN single point with band energies (16 atoms, 80 k-points, bands at 118 k-points): 4 s on 16 vCPUs (AMD EPYC).", "r²SCAN single point with band energies (16 atoms, 80 k-points, bands at 4 k-points): 4 s on 4 vCPUs (AMD EPYC).", "B3LYP single point (16 atoms, 64 k-points): 8 s on 16 vCPUs (AMD EPYC).", "Together these used 11 vCPU-minutes."]}}